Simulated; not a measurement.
{"formula": "Tl2SrPu3O12", "space_group": "C2/m", "property": "refractive index and optical absorption", "method": {"name": "r²SCAN by independent particles, moved to HSE06's gap, without excitons, local fields, phonons or spin–orbit coupling", "program": "dft", "known_error": "We have no test on magnets, and in our tests on 54 other crystals with direct gaps over 1.2 eV, it missed the refractive index measured below the gap by 3% on average."}, "notes": ["Spin–orbit coupling, which is left out, splits a partly filled f shell, and may change the gap and this spectrum markedly.", "The onsets share the error of HSE06's gap. We have no test on such magnets, and in our tests on four magnetic dioxides of actinides HSE06 missed the measured gap by 0.3 eV on average.", "The remaining notes are on the crystal's structure and ground state.", "A partly filled 5f shell has several states in r²SCAN, and a calculation can end in one that is up to 0.1 eV per atom above the lowest, with another gap and another ranking of the magnetic orders. An order of the 5f electrons can distort a crystal far more here than it really does: in our tests it strained a cubic one by 3.5%.", "r²SCAN puts the filled 5f levels of plutonium too high and the empty ones too low, so the real gap may be much wider than r²SCAN's, as it was by 1.5 to 2 eV in our tests of three dioxides.", "The ground state's band edges weren't searched for again with spin–orbit coupling, so its gap with that may be too wide. The ground state's two gaps alone don't show whether spin–orbit coupling has inverted the bands.", "With spin–orbit coupling a gap in r²SCAN is usually too narrow, unless the bands are inverted, so it needn't be nearer the real one than the gap without.", "r²SCAN can choose the wrong magnetic order, or give one to a crystal that really has none."], "caution": "Some of these results are doubtful; see the notes after them.", "structure": {"cell": {"a": 11.679, "b": 8.038, "c": 7.22, "beta": 117.06}, "sites": [["Tl", "4i", 0.4007, 0, 0.625], ["Sr", "2a", 0, 0, 0], ["Pu", "2c", 0, 0, 0.5], ["Pu", "4e", 0.25, 0.25, 0], ["O", "4i", 0.135, 0, 0.4426], ["O", "4i", 0.2632, 0, 0.1026], ["O", "8j", 0.0792, 0.1872, 0.751], ["O", "8j", 0.1565, 0.2891, 0.1416]], "relaxed_in": "r²SCAN", "starting_structure": "a calculated one from the Alexandria database"}, "values": {"refractive_index_at_long_wavelengths": 2.27, "electronic_permittivity": 5.13, "refractive_index_at_589_nm": 2.44, "refractive_index_at_589_nm_by_polarisation": {"at 26° from c": 2.37, "along b": 2.43, "at 54° from a": 2.52}, "birefringence_at_long_wavelengths": 0.06, "birefringence_at_589_nm": 0.155, "abbe_number": null, "onset_of_direct_absorption_at_1_per_μm_eV": 2.55, "onset_above_band_gap_eV": 0.02, "onset_of_direct_absorption_at_10_per_μm_eV": 2.58, "direct_absorption_at_589_nm_per_μm": 0, "efficiency_of_an_ideal_solar_cell_0.5_μm_thick_by_direct_absorption_percent": 11.2}, "ground_state": {"method": "r²SCAN", "program": "dft", "energy_above_hull_meV_per_atom": 96, "magnetic_order": "antiferromagnetic"}, "notes_on_the_results": {"notes": ["Every transition is moved up by 1.39 eV, which makes the least direct gap 2.55 eV, as in HSE06. That is also its band gap, to within 0.02 eV.", "The transition across r²SCAN's least direct gap is weak: its Kane energy 2|p|²/m is 0.10 eV, as a mean over polarisations. No transition at that point up to 3.0 eV higher has a mean Kane energy of 1 eV. But absorption is strong just above that gap, so the transition across the least direct gap doesn't describe the edge.", "Some polarisation reaches 1 per μm at 2.55 eV, and at 3.09 eV all of them do, a spread of 0.54 eV. The first polarisation lies at 57° from c and the last at 29° from a, 89° apart.", "Up to 10 eV, the mean ε₂, smoothed by 0.1 eV, has peaks of 1.5 at 2.7 eV, 4.4 at 3.9 eV and 5.8 at 7.7 eV.", "The mean index rises by 0.5177 from 656 to 486 nm, for an Abbe number of 2.8, which doesn't count, since the crystal absorbs at or near those wavelengths.", "Sunlight (AM1.5G) offers 5.8 mA/cm² above the band gap of 2.53 eV, of which a film 500 nm thick on a mirror, with no reflection at its front, absorbs 5.5. With only the radiative loss of a perfect absorber with that gap, a film's efficiency would be 11.2%. That is as uncertain as the absorption near the edge.", "The shift exceeds the gap that it corrects, so the strength of the absorption near the edge is uncertain. Where that absorption is strong, the index is uncertain too, even at long wavelengths. In a magnet one shift for all transitions is crude, and those within an ion's own shell, which colour many such crystals, are missing. With Tl and Pu, spin–orbit coupling could lower the edge by anything from almost nothing to about 1.2 eV, and no value from this spectrum is corrected for that. If p, d or f levels of Tl and Pu form a band edge, spin–orbit coupling mixes them, which can brighten a weak or forbidden transition, though not one that parity forbids, and can shrink the spread between polarisations. r²SCAN misplaces the f levels of Pu, so the transitions from or to them are unreliable.", "The remaining notes are on the crystal's structure and ground state.", "The crystal's relaxation began in space group R-3m with 18 atoms in the primitive cell, and didn't keep that symmetry.", "The ground state's moments on plutonium are the spins alone, without the orbital moments that spin–orbit coupling brings. The real moments on plutonium, and their order, may be quite different, or they may vanish.", "Against the structure on which the magnetic orders were first compared, the lowest one's relaxation strains the crystal by up to 1.4% and shifts atoms by up to 0.12 Å."]}, "run_times": {"this_property": ["HSE06 single point with band energies, 2 runs (36 atoms, 12 k-points, bands at 7 k-points, spin-polarised): 18 to 20 min each on 32 vCPUs (Intel Xeon).", "PBEsol+U single point, 2 runs (36 atoms, 4 k-points, spin-polarised): 50 s to 2.2 min each on 4 vCPUs (Intel Xeon).", "PBEsol+U search for the lowest filling of the orbitals (36 atoms, 4 k-points, spin-polarised, light settings): 6.0 min on 4 vCPUs (Intel Xeon).", "r²SCAN single point with independent-particle optics, 2 runs (36 atoms, 60 k-points, spin-polarised): 7.0 min (1 k-point for the optics, 130 empty bands) and 2.1 h (204 empty bands, k·p interpolation between the k-points) on 16 vCPUs (Intel Xeon).", "Together these used 57 vCPU-hours."]}}